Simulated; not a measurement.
{"formula": "InAs3", "space_group": "R-3m", "property": "optical response and colour of a metal", "method": {"name": "r²SCAN", "program": "dft", "known_error": "In our tests on 21 metals, its reflectance near 633 nm missed the measured one by 4 percentage points in the median, but by 19 to 28 in copper, TiN and AuAl₂, and in an earlier test by 38 in VN."}, "notes": ["The spectrum is that of independent particles, without local fields or spin–orbit coupling. The free electrons' damping isn't calculated, but taken as 0.1 eV. The transitions between bands are smeared by 0.1 eV, and their lifetimes, which would smooth peaks and dips, are left out.", "A reflectance is a flat surface's at normal incidence, and the colour is that of its mirror reflection in daylight. They and ε are means over polarisations. The film is free-standing and has that mean ε, and the sunlight is AM1.5G. The sphere is far smaller than the wavelength, and a value for a range is a mean over photon energy.", "The lowest plasmon is taken as the first energy at which ε₁ rises through zero with an ε₂ under 2, or under 5 if that zero is sharp. The strongest peak of energy loss can lie far higher. Over 8 eV ε₁ often grazes zero, so the plasmon can be many eV wide, and another zero could have counted. Its energy hasn't been tested against measurement."], "structure": {"cell": {"a": 7.888, "c": 10.464}, "sites": [["In", "6c", 0, 0, 0.2273], ["As", "18h", 0.1532, 0.8468, 0.5601]], "relaxed_in": "r²SCAN", "starting_structure": "a calculated one from the Alexandria database"}, "values": {"unscreened_plasma_energy_of_free_electrons_eV": 2.61, "least_unscreened_plasma_energy_over_polarisations_eV": 2.33, "polarisation_of_plasmon_and_onset": "across c", "lowest_plasmon_eV": 15.96, "interband_onset_eV": null, "reflectance_percent": {"450 nm": 49, "550 nm": 49, "633 nm": 52, "650 nm": 52}, "permittivity_at_633_nm": {"ε1": 17, "ε2": 25}, "interband_ε2": {"0.5 eV": 4.9, "0.75 eV": 8.0, "1 eV": 5.2, "1.25 eV": 5.6, "1.5 eV": 14, "2 eV": 25, "3 eV": 21, "5 eV": 9.0}, "colour_CIELAB": {"L*": 76, "a*": 2, "b*": 1, "C*": 2}, "sunlight_absorbed_by_an_opaque_piece_percent": 53, "daylight_through_a_10_nm_film_percent": 19, "width_of_hyperbolic_range_eV": 0.0, "absorption_of_a_small_sphere_in_water_um2_per_um3": {"400 to 700 nm": 8.5, "700 to 1350 nm": 2.0}, "mean_interband_ε2_from_800_to_2500_nm": 7.3}, "ground_state": {"method": "r²SCAN", "program": "dft", "energy_above_hull_meV_per_atom": 74, "magnetic_order": "none"}, "notes_on_the_results": {"notes": ["The free electrons' plasma energy is 2.61 eV (2.7 across c and 2.3 along c). The plasmon is given for light polarised across c, where the crystal conducts best. That polarisation's ε₁ first rises through zero at 0.57 eV, but with an ε₂ of 8.3 that is too damped to count as a plasmon. The lowest zero that is sharp, or has little loss, is the plasmon at 15.96 eV.", "Up to 8 eV, the mean ε₂ of the transitions between bands has local peaks of 8.3 at 0.7 eV, 25 at 2.0 eV and 25 at 3.3 eV. For light polarised across c, the ε₂ of the transitions between bands is already over 1 at 0.3 eV, the lowest energy that is looked at, so no onset is given. A clear window, in which it stays under 1 just above the plasmon, is looked for only where the plasmon lies under 5 eV.", "At 633 nm, depending on the polarisation, it reflects 55% across c and 46% along c, a contrast of 8 points by the unrounded values.", "Between 0.5 and 5 eV, a small sphere of it in water absorbs with its most prominent peak at 0.54 eV, where its cross-section for each volume is 5.1 μm² per μm³ and ε is −2.7 + 8.8i for the polarisation that absorbs most. By 5 eV that cross-section has risen further, to 58. The sphere's plasmon needs ε₁ near −3.5 and a small ε₂.", "From 3.30 eV to 3.78 eV, ε₁ is negative for one polarisation and positive for another, and that is the widest of several such stretches. But to count as hyperbolic it has to be larger in size than ε₂ in both, and no such range is 0.05 eV wide. Within that stretch it comes nearest at 3.44 eV, where ε is −4.1 + 23i across c and 3.4 + 20i along c."]}, "run_times": {"this_property": ["r²SCAN single point with independent-particle optics (8 atoms, 500 k-points, 113 bands, k·p interpolation between the k-points): 66 s on 4 vCPUs (AMD EPYC)."]}}